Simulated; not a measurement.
{"formula": "KSrCoH6", "space_group": "F-43m", "property": "point defect", "of": {"defect": "interstitial K"}, "method": {"name": "r²SCAN supercell at one k-point, searched from several starting structures in PBEsol, corrected for its size, and set against HSE06's band edges", "program": "VASP 6.6.1, with our DFT code for the band edges and the permittivity, and pydefect 0.10.1 for the correction"}, "notes": ["Charges from +1 to −1 were calculated, in a supercell of 72 atoms whose images lie 10.7 Å apart. There, at one mean-value k-point, away from Γ, VASP relaxed six defect structures with PBEsol, and then, with r²SCAN, the best at each charge that the defect held. A relaxation stops, often at its first step in the second functional, once it is predicted to gain under 4 meV more in the first or 8 meV in the second, and that gain is counted. One that runs out of steps may have up to 50 meV left. The size correction (after Kumagai and Oba) uses a static permittivity of 7.7.", "This method can miss carriers that trap themselves on low-spin Co in its oxides, so it may miss one on Co here, and a shallow level may in truth be deep.", "Only its likeliest places were calculated, so a lower one may have been missed. Only the nearest neighbours are listed, so longer bonds may be left out. HSE06 may make the gap of a non-magnetic compound of Co far too wide, as it does pyrite's by over 1 eV, so levels may lie nearer one edge or both than is given. The edges' error also passes into the formation energies of charged states, and of those with a shallow or localised carrier.", "The remaining notes are on the crystal's structure and ground state.", "The gap in r²SCAN is typically 20 to 30% too narrow, by our tests."], "values": {"host_band_gap_eV": 4.38, "stable_charges": [1, 0], "transition_levels": [{"charges": "+1/0", "above_valence_band_eV": 4.17, "below_conduction_band_eV": 0.2, "kind": "shallow donor"}], "formation_energy_with_fermi_level_at_valence_band_top_eV": {"+1": -2.12, "0": 2.05}, "formation_energy_with_fermi_level_in_mid_gap_eV": 0.07, "growth_for_these_energies": {"chemical_potentials_from_elements_at_0_K_eV": {"K": -0.05}, "in_equilibrium_with": ["elemental Co", "solid KH from the Materials Project", "solid Sr₂CoH₆ (structure by analogy)"]}}, "structure": {"cell": {"a": 7.536}, "sites": [["K", "4a", 0, 0, 0], ["Sr", "4b", 0.5, 0.5, 0.5], ["Co", "4c", 0.25, 0.25, 0.25], ["H", "24g", 0.0448, 0.25, 0.25]], "relaxed_in": "r²SCAN", "starting_structure": "a calculated one, made by putting other elements into a structure from the Materials Project or the Crystallography Open Database and relaxing it with the learned potential PET-OMat"}, "ground_state": {"method": "r²SCAN", "program": "our DFT code", "energy_above_hull_meV_per_atom": 0, "magnetic_order": "none"}, "notes_on_the_results": {"notes": ["Aligned by the mean electrostatic potential, HSE06's valence-band top lies 1.50 eV below r²SCAN's, and its conduction-band bottom 0.50 eV above r²SCAN's, whose gap is 2.37 eV with the supercell's settings. Unless it is said below, a deep level stays put while those edges move, so its depth changes by that edge's shift.", "The level (+1/0) is shallow: no deeper state of its electron was found by a search that began in PBEsol, and a hydrogen-like model with a calculated band mass of 0.85 free-electron masses binds it by roughly 0.2 eV.", "At a charge of +1, it has 6 H at 2.27 Å.", "By these energies the crystal can't form from H₂ at 1000 K and 1 bar (−0.71 eV for H), so the growth that needs the least of that gas is taken, whether or not it is the best. From its element at 0 K, whatever else that would form, it costs 0.05 eV less.", "With the Fermi level less than 2.12 eV above the valence-band top its energy is below zero, so it would form until it had pushed the Fermi level back."], "on_the_method": {"known_error": "This sort of defect wasn't checked systematically, but donors' levels deeper than 0.1 eV were 0.4 eV from measured ones on average, and anion vacancies' 0.6 eV; formation energies were 0.5 eV off for Schottky and Frenkel pairs, nearly all in halides, and a like calculation of neutral oxygen vacancies was 0.8 eV off."}}, "run_times": {"this_property": ["Our DFT code, r²SCAN single point (9 atoms, 5×5×5 k-mesh): 6 s on 4 vCPUs (Intel Xeon).", "Our DFT code, HSE06 single point with band energies (9 atoms, 5×5×5 k-mesh, bands at 2 k-points): 15 s on 16 vCPUs (Intel Xeon).", "Our DFT code, r²SCAN single point with band energies (9 atoms, 6×6×6 k-mesh, bands at 4 k-points): 9 s on 4 vCPUs (Intel Xeon).", "Our DFT code, r²SCAN DFPT Γ-point phonons, permittivity and Born charges with their ground state (9 atoms, 5×5×5 k-mesh, further k-points of its own for the field's response): 47 s on 4 vCPUs (Intel Xeon).", "pydefect, finite-size charge corrections, 6 runs: 2 s each on 4 vCPUs (AMD EPYC), summing to 12 s.", "Its runs, timed or not, include those on the perfect crystal, and any on an element, but not those behind its hull of competing phases."]}}